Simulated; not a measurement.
{"formula": "RbScSnBr6", "space_group": "P312", "property": "orbital make-up of the electronic states", "method": {"name": "r²SCAN+rVV10, with Löwdin's projections of the states", "program": "our DFT code", "known_error": "In our tests on 61 crystals, our DFT code and VASP agreed within 0.05 eV on a centre and 1 point on a share nine times in ten, but another choice of orbitals often changes a share by 10 to 60% of itself, and typically moves a centre by 0.1 eV, or by 0.3 for an early metal's d and 0.7 for a metal's p."}, "notes": ["Our DFT code projects the states on free atoms' orbitals, made orthogonal by Löwdin's method, and our own script averages over energy, so counts and shares are approximate.", "A shell's centre is the mean energy of the middle 80% of its filled states, over all its element's atoms, and its marks are the means around their 10% and 90% points. Its count includes its share of the bonds, so a formally empty shell has one too.", "Energies are from the valence-band top, and states are counted down to −17 eV. A shell may have gaps between its marks, so its centre is a mean and needn't be a level. Weight in a distant band can pull a mark far out, and the centre too.", "The shares of the highest filled and the lowest empty state are means over any states that are degenerate with them. Those within 0.3 eV can differ, since a flatter band nearby can outweigh that state.", "The rest of the states lies in shells that aren't named, such as most elements' outer s, or in no orbital, as between the atoms. Most metals' empty p shells aren't projected on, so their neighbours' counts and shares take in part of that weight.", "The d shell of Sc is wide enough to take in part of the neighbours' states, so its weight in the filled states can be too high.", "These states are calculated without spin–orbit coupling, which would split Br 4p, Rb 4p and Sn 5p.", "The remaining notes are on the crystal's structure and ground state.", "The gap of a halide in r²SCAN+rVV10 is typically 25 to 35% too narrow, by our tests."], "structure": {"cell": {"a": 7.357, "c": 7.018}, "sites": [["Rb", "1a", 0, 0, 0], ["Sc", "1d", "1/3", "2/3", 0.5], ["Sn", "1f", "2/3", "1/3", 0.5], ["Br", "6l", 0.0307, 0.387, 0.2768]], "relaxed_in": "r²SCAN+rVV10", "starting_structure": "a calculated one from the Alexandria database"}, "values": {"filled_shells": {"Rb 4p": {"electrons_per_atom": 6.0, "centre_eV": -9.97, "lower_mark_eV": -10.0, "upper_mark_eV": -9.9}, "Sc 3d": {"electrons_per_atom": 1.5, "centre_eV": null, "lower_mark_eV": null, "upper_mark_eV": -1.5}, "Sn 5s": {"electrons_per_atom": 2.0, "centre_eV": -4.72, "lower_mark_eV": -6.9, "upper_mark_eV": -0.1}, "Sn 5p": {"electrons_per_atom": 1.4, "centre_eV": null, "lower_mark_eV": null, "upper_mark_eV": -1.9}, "Br 4p": {"electrons_per_atom": 5.5, "centre_eV": -2.22, "lower_mark_eV": -3.5, "upper_mark_eV": -1.2}}, "shares_within_0.3_eV_of_the_valence_band_top_percent": {"Br 4p": 67, "Sn 5s": 27, "Sc 3d": 4, "the rest": 2}, "shares_within_0.3_eV_of_the_conduction_band_bottom_percent": {"Sc 3d": 86, "Br 4p": 8, "Sn 5p": 3, "the rest": 3}, "shares_of_the_highest_filled_state_percent": {"Br 4p": 68, "Sn 5s": 28, "Sc 3d": 4, "the rest": 1}, "shares_of_the_lowest_empty_state_percent": {"Sc 3d": 87, "Br 4p": 6, "Sn 5p": 3, "the rest": 3}}, "ground_state": {"method": "r²SCAN+rVV10", "program": "our DFT code", "energy_above_hull_meV_per_atom": 43, "magnetic_order": "none"}, "notes_on_the_results": {"notes": ["Part of Sc 3d lies far down, among the s bands, which pull its lower mark down to −9.4 eV, and can pull its centre too, which comes out at −2.78 eV, so neither is given as a value.", "Part of Sn 5p lies far down, among the s bands, which pull its lower mark down to −14.4 eV, and can pull its centre too, which comes out at −4.29 eV, so neither is given as a value.", "The highest energy at which Rb 4p holds most of the states is −9.94 eV, and the next band begins 3.55 eV above that."]}, "run_times": {"this_property": ["Our DFT code, r²SCAN+rVV10 single point with density of states (9 atoms, 4×4×4 k-mesh, 648-point k-mesh for the density of states): 32 s on 16 vCPUs (Intel Xeon)."]}}